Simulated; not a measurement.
{"formula": "Tl6MnBr8", "space_group": "Fm-3m", "property": "effective masses", "method": {"name": "r²SCAN+U+rVV10 without spin–orbit coupling or phonons, as the bare bands' conductivity masses, averaged over each edge's carriers at 300 K", "program": "The DFT code and BoltzTraP2 26.3.1", "known_error": "We have no test on magnets, whose masses depend strongly on the functional and the U."}, "notes": ["The distance to the next band is the least at one k-point, among the states within 0.1 eV of the edge.", "Spin–orbit coupling on its heavy atoms can change the masses markedly.", "The moments are held in their order, which a real crystal may have lost at 300 K. Another order, even of nearly the same energy, can halve or double a heavy mass.", "These masses can depend strongly on the U, and with the same U two codes differed by a quarter in one of our tests. Real carriers in such a crystal may hop as small polarons, which are left out.", "The remaining notes are on the crystal's structure and ground state.", "In our tests on five chlorides and bromides, the gap in r²SCAN with a U was up to 1.5 eV too narrow.", "With spin–orbit coupling a gap in r²SCAN+U+rVV10 is usually too narrow, so it needn't be nearer the real one than the gap without.", "r²SCAN+U+rVV10 can choose the wrong magnetic order, or give one to a crystal that really has none."], "caution": "The crystal's structure or ground state is in some doubt; see the notes after the results.", "values": {"electron_mass_mₑ": 0.32, "electron_density_of_states_mass_mₑ": 0.31, "effective_density_of_conduction_states_at_300_K_per_cm3": 4.3e+18, "distance_to_the_next_conduction_band_of_its_spin_eV": 0.37, "hole_mass_mₑ": 0.71, "hole_density_of_states_mass_mₑ": 1.3, "effective_density_of_valence_states_at_300_K_per_cm3": 3.7e+19, "distance_to_the_next_valence_band_of_its_spin_eV": 0.0}, "structure": {"cell": {"a": 13.055}, "sites": [["Tl", "24d", 0, 0.25, 0.25], ["Mn", "4a", 0, 0, 0], ["Br", "8c", 0.25, 0.25, 0.25], ["Br", "24e", 0.2095, 0, 0]], "relaxed_in": "r²SCAN+U+rVV10 (U = 1.7 eV on Mn)", "starting_structure": "a calculated one, made by putting other elements into a structure from the Materials Project or the Crystallography Open Database and relaxing it with the learned potential PET-OMat"}, "ground_state": {"method": "r²SCAN+U+rVV10", "program": "dft", "energy_above_hull_meV_per_atom": 55, "magnetic_order": "antiferromagnetic", "kind_of_order_is_decided_in_this_method": false}, "notes_on_the_results": {"notes": ["The magnetic cell is twice as large as the crystal's primitive cell. That folds the bands, so the next band can be the same one, brought from another wavevector.", "The remaining notes are on the crystal's structure and ground state.", "The magnetic order is undecided, since the lowest states are too close to rank with confidence. The spins lie 9.2 Å or more apart and hardly couple, so they would be paramagnetic at all but the lowest temperatures.", "The gap depends on the order: in r²SCAN+U+rVV10 and on the same k-points, another state, with a net moment of 5.0 μB per formula unit, has a gap that is 0.06 eV narrower.", "The ground state's band edges weren't searched for again with spin–orbit coupling, so its gap with that may be too wide."]}, "run_times": {"this_property": ["r²SCAN+U+rVV10 single point with band energies, 6 runs (30 atoms, 32 k-points, spin-polarised): from 46 s (bands at 15 k-points) to 6.0 min (bands at 320 k-points) on 16 vCPUs (Intel Xeon), summing to 21 min.", "BoltzTraP2, band interpolation and Boltzmann transport (30 atoms, 18 bands, 303 irreducible k-points): 4 s on 4 vCPUs (AMD EPYC).", "Together these used 5.7 vCPU-hours."]}}